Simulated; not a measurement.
{"formula": "BaZr(IO3)6", "space_group": "P-1", "property": "orbital make-up of the electronic states", "method": {"name": "r²SCAN, with Löwdin's projections of the states", "program": "our DFT code", "known_error": "In our tests on 61 crystals, our DFT code and VASP agreed within 0.05 eV on a centre and 1 point on a share nine times in ten, but another choice of orbitals often changes a share by 10 to 60% of itself, and typically moves a centre by 0.1 eV, or by 0.3 for an early metal's d and 0.7 for a metal's p."}, "notes": ["Our DFT code projects the states on free atoms' orbitals, made orthogonal by Löwdin's method, and our own script averages over energy, so counts and shares are approximate.", "A shell's centre is the mean energy of the middle 80% of its filled states, over all its element's atoms, and its marks are the means around their 10% and 90% points. Its count includes its share of the bonds, so a formally empty shell has one too.", "What a shell has below the lowest energy that is counted, as in the 2s bands of N, O and F, is left out, so its count can be short.", "Energies are from the valence-band top, and states are counted down to −12 eV, or −17 for Ba 5p. A shell may have gaps between its marks, so its centre is a mean and needn't be a level. Weight in a distant band can pull a mark far out, and the centre too.", "The shares of the highest filled and the lowest empty state are means over any states that are degenerate with them. Those within 0.3 eV can differ, since a flatter band nearby can outweigh that state.", "The rest of the states lies in shells that aren't named, such as most elements' outer s, or in no orbital, as between the atoms. Most metals' empty p shells aren't projected on, so their neighbours' counts and shares take in part of that weight.", "The empty d shell of Ba is projected on for the shares, and not for the counts.", "The d shell of Ba is wide enough to take in part of the neighbours' states, so its weight in the filled states can be too high.", "These states are calculated without spin–orbit coupling, which would split Ba 5p and I 5p.", "The remaining notes are on the crystal's structure and ground state.", "The gap in r²SCAN is typically 20 to 30% too narrow, by our tests."], "values": {"filled_shells": {"Ba 5p": {"electrons_per_atom": 6.0, "centre_eV": -9.85, "lower_mark_eV": -10.5, "upper_mark_eV": -9.0}, "Zr 4d": {"electrons_per_atom": 1.7, "centre_eV": -3.56, "lower_mark_eV": -7.0, "upper_mark_eV": -1.4}, "I 5p": {"electrons_per_atom": 2.2, "centre_eV": -4.85, "lower_mark_eV": -7.3, "upper_mark_eV": -2.0}, "O 2p": {"electrons_per_atom": 4.9, "centre_eV": -2.11, "lower_mark_eV": -5.5, "upper_mark_eV": -0.4}}, "shares_within_0.3_eV_of_the_valence_band_top_percent": {"O 2p": 86, "I 5p": 5, "the rest": 9}, "shares_within_0.3_eV_of_the_conduction_band_bottom_percent": {"I 5p": 50, "O 2p": 25, "Zr 4d": 9, "Ba 5d": 1, "the rest": 15}, "shares_of_the_highest_filled_state_percent": {"O 2p": 83, "I 5p": 6, "the rest": 11}, "shares_of_the_lowest_empty_state_percent": {"I 5p": 52, "O 2p": 26, "Zr 4d": 6, "Ba 5d": 1, "the rest": 15}}, "structure": {"cell": {"a": 7.807, "b": 7.81, "c": 14.816, "alpha": 90.86, "beta": 103.24, "gamma": 91.25}, "sites": [["Ba", "2i", 0.1866, 0.0519, 0.3957], ["Zr", "2i", 0.388, 0.4887, 0.8105], ["I", "2i", 0.0328, 0.5323, 0.3464], ["I", "2i", 0.153, 0.1043, 0.8438], ["I", "2i", 0.2168, 0.2446, 0.1289], ["I", "2i", 0.3087, 0.7439, 0.0175], ["I", "2i", 0.3361, 0.8463, 0.6516], ["I", "2i", 0.4666, 0.3347, 0.5796], ["O", "2i", 0.0783, 0.7448, 0.0109], ["O", "2i", 0.1066, 0.4092, 0.7665], ["O", "2i", 0.1198, 0.0516, 0.7216], ["O", "2i", 0.1466, 0.8731, 0.5573], ["O", "2i", 0.1473, 0.3607, 0.3076], ["O", "2i", 0.1748, 0.0583, 0.1924], ["O", "2i", 0.1942, 0.7053, 0.3543], ["O", "2i", 0.2382, 0.3486, 0.5197], ["O", "2i", 0.2445, 0.6577, 0.7013], ["O", "2i", 0.2538, 0.9035, 0.881], ["O", "2i", 0.2812, 0.1431, 0.033], ["O", "2i", 0.319, 0.584, 0.9269], ["O", "2i", 0.3599, 0.2312, 0.8582], ["O", "2i", 0.358, 0.5768, 0.1083], ["O", "2i", 0.4458, 0.3576, 0.6989], ["O", "2i", 0.4433, 0.2935, 0.1988], ["O", "2i", 0.4817, 0.1038, 0.5796], ["O", "2i", 0.4784, 0.7324, 0.5912]], "relaxed_in": "r²SCAN", "starting_structure": "a measured one from the Crystallography Open Database"}, "ground_state": {"method": "r²SCAN", "program": "our DFT code", "energy_above_hull_meV_per_atom": 0, "magnetic_order": "none"}, "notes_on_the_results": {"notes": ["The highest energy at which Ba 5p holds most of the states is −9.60 eV, and the next band begins 3.20 eV above that."]}, "run_times": {"this_property": ["Our DFT code, r²SCAN single point with density of states, 2 runs (52 atoms, 48 k-points, 224-point k-mesh for the density of states): 6.0 to 7.8 min each on 16 vCPUs (Intel Xeon).", "Of these, the runs added for the analysis of the shells (methods run: r²SCAN) used 96 vCPU-minutes.", "Of these, the runs added for the analysis of the band edges (methods run: r²SCAN) used 2.1 vCPU-hours.", "A calculation may also rest on runs that weren't added for it."]}}